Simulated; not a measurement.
{"formula": "C12H12O4", "space_group": "C2/m", "property": "band gap", "method": {"name": "HSE06, without phonons or spin–orbit coupling, but for the values that name the coupling", "program": "dft", "known_error": "In our tests on crystals of molecules or rare-gas atoms, HSE06's gap was 2 to 4.6 eV narrower than our G₀W₀'s and 3.8 narrower than one measured band gap, though 0.3 above one edge of absorption."}, "notes": ["HSE06's band edges were sought on its k-mesh, at points where the ground state's bands lie at or near their edges, and where its own levels pointed to a narrower gap. So a place that symmetry doesn't fix is usually taken from those bands, and is only rough.", "Coordinates of k are in the reciprocal axes of the conventional cell."], "structure": {"cell": {"a": 13.571, "b": 6.129, "c": 5.785, "beta": 92.11}, "sites": [["C", "4i", 0.05, 0, 0.2099], ["C", "4i", 0.0985, 0, 0.9697], ["C", "4i", 0.2044, 0, 0.9219], ["C", "4i", 0.3172, 0, 0.6235], ["C", "8j", 0.0239, 0.18, 0.8792], ["H", "4i", 0.0904, 0, 0.3759], ["H", "4i", 0.3127, 0, 0.4358], ["H", "8j", 0.0466, 0.3233, 0.7841], ["H", "8j", 0.1453, 0.3546, 0.3097], ["O", "4i", 0.2167, 0, 0.6932], ["O", "4i", 0.2724, 0, 0.0646]], "relaxed_in": "r²SCAN+rVV10", "starting_structure": "a measured one from the Crystallography Open Database"}, "values": {"band_gap_eV": 6.03, "gap_type": "indirect", "valence_top_at": "Γ", "conduction_bottom_at": "near k = (0, 0.37, 0.5)", "least_direct_gap_eV": 6.11, "least_direct_gap_at": "near k = (0.03, 0.3, 0.25)", "band_gap_with_spin_orbit_eV": 6.03}, "ground_state": {"method": "r²SCAN+rVV10", "program": "dft", "energy_above_hull_meV_per_atom": 392, "band_gap_eV": 4.75, "magnetic_order": "none"}, "notes_on_the_results": {"notes": ["Spin–orbit coupling doesn't change the gap in r²SCAN on this structure, and so is taken not to change HSE06's.", "The remaining notes are on the crystal's structure and ground state.", "Its volume ends 7% smaller than in the measured structure from which it began. The calculation leaves out thermal and zero-point expansion."]}, "run_times": {"this_property": ["HSE06 single point with band energies (28 atoms, 30 k-points, bands at 7 k-points): 13 s on 16 vCPUs (AMD EPYC).", "r²SCAN single point (28 atoms, 48 k-points): 9 s on 4 vCPUs (AMD EPYC).", "r²SCAN single point (28 atoms, 160 k-points): 8 s on 16 vCPUs (AMD EPYC).", "r²SCAN single point with band energies, 3 runs (28 atoms, 48 k-points): from 3 s (bands at 15 k-points) to 8 s (bands at 94 k-points) on 16 vCPUs (AMD EPYC), summing to 17 s.", "r²SCAN+SOC single point with band energies (28 atoms, 48 k-points, with a search for the band edges over many further k-points): 16 s on 16 vCPUs (AMD EPYC).", "Together these used 15 vCPU-minutes.", "Of these, the runs added for a study of the band edges with spin–orbit coupling (methods run: r²SCAN, r²SCAN+SOC) used 12 vCPU-minutes.", "A calculation may also rest on runs that weren't added for it."]}}